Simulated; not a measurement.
{"formula": "ZnMn2(PO4)2·H2O", "space_group": "P2_1/c", "property": "Bader charges", "method": {"name": "r²SCAN+U (U = 1.7 eV on Mn), with Bader's analysis of the density", "program": "our DFT code", "known_error": "In our tests on over 100 crystals, our DFT code's and VASP's mean charges of an element differed by 0.01 e in the median, and by about 0.3 e at most, in perchlorates, where our DFT code's match a calculation with all the electrons."}, "notes": ["Sites are numbered by element in the order of the structure's list, and are given only where an element's atoms differ by 0.05 e or more.", "A Bader charge is not an oxidation state: in a salt it's usually smaller, and in an alloy it also counts how the atoms share the space.", "Our own script averages the atoms' charges, and gives any maximum of the density on a bond between two like atoms of a non-metal or metalloid to those atoms.", "The remaining notes are on the crystal's structure and ground state.", "In our tests on oxides of divalent Mn or Ni, the gap in r²SCAN with a U was mostly too narrow, by up to 1.8 eV.", "r²SCAN+U can choose the wrong magnetic order, or give one to a crystal that really has none."], "caution": "The crystal's structure or ground state is in some doubt; see the notes after the results.", "structure": {"cell": {"a": 8.186, "b": 10.179, "c": 9.426, "beta": 118.08}, "sites": [["Zn", "4e", 0.0657, 0.1192, 0.4383], ["Mn", "4e", 0.2607, 0.6157, 0.7809], ["Mn", "4e", 0.4197, 0.6402, 0.5334], ["H", "4e", 0.1972, 0.0965, 0.8227], ["H", "4e", 0.2682, 0.1301, 0.0013], ["P", "4e", 0.0229, 0.1773, 0.1352], ["P", "4e", 0.3756, 0.5846, 0.1726], ["O", "4e", 0.0279, 0.7215, 0.7707], ["O", "4e", 0.1128, 0.063, 0.2583], ["O", "4e", 0.1503, 0.6322, 0.5167], ["O", "4e", 0.1642, 0.2338, 0.0869], ["O", "4e", 0.1721, 0.5326, 0.0935], ["O", "4e", 0.3049, 0.0854, 0.9275], ["O", "4e", 0.3925, 0.6852, 0.3001], ["O", "4e", 0.4115, 0.6499, 0.0427], ["O", "4e", 0.4913, 0.5316, 0.7524]], "relaxed_in": "r²SCAN+U (U = 1.7 eV on Mn)", "starting_structure": "a measured one from the Crystallography Open Database"}, "values": {"mean_charges_e": {"Zn": 1.4, "Mn": 1.61, "H": 0.64, "P": 3.87, "O": -1.52}, "charges_of_unlike_sites_e": {"O1": -1.56, "O2": -1.52, "O3": -1.57, "O4": -1.5, "O5": -1.51, "O6": -1.28, "O7": -1.57, "O8": -1.56, "O9": -1.56}, "mean_basin_volumes_Å3": {"Zn": 10.4, "Mn": 10.3, "H": 1.7, "P": 2.8, "O": 14.8}}, "ground_state": {"method": "r²SCAN+U", "program": "our DFT code", "energy_above_hull_meV_per_atom": 0, "magnetic_order": "antiferromagnetic"}, "notes_on_the_results": {"notes": ["The remaining notes are on the crystal's structure and ground state.", "In rougher runs, whose k-points may differ, another magnetic order lies only 1.8 meV per Mn above the one that is given, and has a gap in r²SCAN+U that is about 0.3 eV narrower."]}, "run_times": {"this_property": ["Our DFT code, r²SCAN+U single point with Bader charges (64 atoms, 60 k-points, spin-polarised): 4.4 min on 16 vCPUs (AMD EPYC)."]}}